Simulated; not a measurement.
{"formula": "Cs2Sc2TeSe3", "space_group": "P3m1", "property": "Bader charges", "method": {"name": "r²SCAN+rVV10, with Bader's analysis of the density", "program": "our DFT code", "known_error": "In our tests on over 100 crystals, our DFT code's and VASP's mean charges of an element differed by 0.01 e in the median, and by about 0.3 e at most, in perchlorates, where our DFT code's match a calculation with all the electrons."}, "notes": ["Sites are numbered by element in the order of the structure's list, and are given only where an element's atoms differ by 0.05 e or more.", "A Bader charge is not an oxidation state: in a salt it's usually smaller, and in an alloy it also counts how the atoms share the space.", "Our own script averages the atoms' charges, and gives any maximum of the density on a bond between two like atoms of a non-metal or metalloid to those atoms.", "The values leave out spin–orbit coupling.", "The remaining notes are on the crystal's structure and ground state.", "Without spin–orbit coupling, a narrow gap in r²SCAN+rVV10 of a compound of Sb, Te, Hg or Tl can be too wide as well as too narrow.", "With spin–orbit coupling a gap in r²SCAN+rVV10 is usually too narrow, so it needn't be nearer the real one than the gap without."], "structure": {"cell": {"a": 4.083, "c": 16.743}, "sites": [["Cs", "1a", 0, 0, 0], ["Cs", "1b", "1/3", "2/3", 0.4861], ["Sc", "1c", "2/3", "1/3", 0.2433], ["Sc", "1c", "2/3", "1/3", 0.7586], ["Te", "1a", 0, 0, 0.6562], ["Se", "1a", 0, 0, 0.3295], ["Se", "1b", "1/3", "2/3", 0.1574], ["Se", "1b", "1/3", "2/3", 0.8431]], "relaxed_in": "r²SCAN+rVV10", "starting_structure": "a calculated one from the Open Quantum Materials Database"}, "values": {"mean_charges_e": {"Cs": 0.75, "Sc": 1.8, "Te": -1.19, "Se": -1.3}, "charges_of_unlike_sites_e": {"Sc1": 1.84, "Sc2": 1.76}, "mean_basin_volumes_Å3": {"Cs": 35.3, "Sc": 11.3, "Te": 41.7, "Se": 35.5}}, "ground_state": {"method": "r²SCAN+rVV10", "program": "our DFT code", "energy_above_hull_meV_per_atom": 12, "magnetic_order": "none"}, "run_times": {"this_property": ["Our DFT code, r²SCAN+rVV10 single point with Bader charges (8 atoms, 225 k-points): 43 s on 4 vCPUs (Intel Xeon)."]}}